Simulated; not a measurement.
{"formula": "Ag2UO2(SeO3)2", "space_group": "P2_1/c", "property": "Bader charges", "method": {"name": "r²SCAN, with Bader's analysis of the density", "program": "our DFT code", "known_error": "In our tests on over 100 crystals, our DFT code's and VASP's mean charges of an element differed by 0.01 e in the median, and by about 0.3 e at most, in perchlorates, where our DFT code's match a calculation with all the electrons."}, "notes": ["Sites are numbered by element in the order of the structure's list, and are given only where an element's atoms differ by 0.05 e or more.", "A Bader charge is not an oxidation state: in a salt it's usually smaller, and in an alloy it also counts how the atoms share the space.", "Our own script averages the atoms' charges, and gives any maximum of the density on a bond between two like atoms of a non-metal or metalloid to those atoms.", "The values leave out spin–orbit coupling.", "The remaining notes are on the crystal's structure and ground state.", "Where empty 5f levels set the gap, that in r²SCAN can be far narrower than a hybrid functional's, and we haven't tested it against measurement.", "With spin–orbit coupling a gap in r²SCAN is usually too narrow, so it needn't be nearer the real one than the gap without."], "caution": "The crystal's structure or ground state is in some doubt; see the notes after the results.", "values": {"mean_charges_e": {"Ag": 0.72, "U": 3.08, "Se": 2.06, "O": -1.08}, "charges_of_unlike_sites_e": {"O1": -1.14, "O2": -0.93, "O3": -1.13, "O4": -1.13, "O5": -1.09, "O6": -1.13, "O7": -1.13, "O8": -0.95}, "mean_basin_volumes_Å3": {"Ag": 21.0, "U": 14.6, "Se": 15.4, "O": 14.4}}, "structure": {"cell": {"a": 5.833, "b": 6.584, "c": 21.608, "beta": 99.77}, "sites": [["Ag", "4e", 0.2396, 0.1151, 0.3389], ["Ag", "4e", 0.2594, 0.5947, 0.0438], ["U", "4e", 0.2285, 0.0757, 0.1448], ["Se", "4e", 0.2439, 0.1557, 0.9756], ["Se", "4e", 0.2945, 0.5487, 0.2237], ["O", "4e", 0.0378, 0.6401, 0.5639], ["O", "4e", 0.0393, 0.6753, 0.3382], ["O", "4e", 0.1932, 0.2554, 0.5462], ["O", "4e", 0.1527, 0.7345, 0.6952], ["O", "4e", 0.3273, 0.1213, 0.4474], ["O", "4e", 0.3484, 0.0655, 0.6568], ["O", "4e", 0.424, 0.1306, 0.25], ["O", "4e", 0.4979, 0.5293, 0.63]], "relaxed_in": "r²SCAN", "starting_structure": "a measured one from the Crystallography Open Database"}, "ground_state": {"method": "r²SCAN", "program": "our DFT code", "energy_above_hull_meV_per_atom": 0, "magnetic_order": "none"}, "notes_on_the_results": {"notes": ["The remaining notes are on the crystal's structure and ground state.", "The ground state's band edges weren't searched for again with spin–orbit coupling, so its gap with that may be too wide."]}, "run_times": {"this_property": ["Our DFT code, r²SCAN single point with Bader charges (52 atoms, 60 k-points): 64 s on 16 vCPUs (AMD EPYC)."]}}